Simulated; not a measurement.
{"material": "amorphous Ga₀.₈Hf₀.₂O₁.₆ on Ge", "family": "amorphous insulators on silicon, germanium and other cubic channels", "design": {"channel": "Ge", "host": "Ga", "guest": "Hf", "share": 0.2, "nitrogen": 0}, "what": "one periodic stack of amorphous Ga₀.₈Hf₀.₂O₁.₆ and Ge(001), with two interfaces", "formula": "Ga44Hf11Ge88O104", "method": "A stack is periodic, with two abrupt interfaces on Ge(001), and has no native oxide, interlayer, hydrogen or fixed charge. The insulator has just enough extra anions to take the electrons of the faces' cut bonds. The insulator was melted and quenched between the faces by the learned potential PET-MAD, with every mass set to 25 u, under restraints that keep the channel whole, its back bonds free of anions, the anions apart and the film unpolarised. Then r²SCAN relaxed it for up to about eight steps at one k-point, with the channel's inner planes held, and lined up the two sides by the potentials at their atoms. The insulator's edges are medians over 6 cells of the glass alone, which PET-MAD quenched and r²SCAN relaxed. They are from PBE0 with 1/ε∞ of exact exchange, in one snapshot of PET-MAD's zero-point and 300 K vibrations. The channel's edges are HSE06's at r²SCAN's lattice, with the valence edge raised as spin–orbit coupling raises r²SCAN's. The code is our DFT code, but for the channel's lattice and spin–orbit shift and the glass's ε∞, which are VASP's.", "check_against_measurements": {"summary": "This method failed its check, against internal photoemission from one group on 12 channels and photoemission from seven groups on silicon. Between channels, a change in the insulator's conduction edge over the channel's valence edge was 0.68 eV off (root mean square), where 0.5 was allowed and predicting no change gives 0.70. A change of insulator was 0.69 eV off for electrons, against 0.64, and 0.87 for holes, against 0.92. Without silica, both were about twice as far off as predicting no change. Against internal photoemission, the conduction edges of insulators other than silica lay 0.5 eV too low on silicon, on average, and 0.5 eV too high on germanium. Barriers for holes were 0.7 eV too high on average, and Al₂O₃'s and HfO₂'s on silicon 0.9 to 2.3 eV too high. Nine of the alloy channels weren't compared, SiGe among them. The channel's gap, which the barrier for electrons subtracts, is unchecked, as are the density, the permittivity and the bonds.", "properties": {}}, "caveats": ["The potential feels no long-range field, and it sets where the ions near the interface end up, and so the interface's dipole. Melting eight pairs again in r²SCAN moved their mean barriers by up to 0.7 eV, and the standard errors leave that out.", "A stack has a gap if r²SCAN gives it over 0.3 eV at its one k-point. The others are averaged in, and the mean is unsound if they are the majority.", "By our own rule, a cell is partly crystallised if its cations' strongest Bragg peak is over half a perfect crystal's. Glassy ones have 0.15 to 0.4 of it, and some lie between.", "The hybrid's gaps of these glasses can miss those of real films by about 2 eV either way. Silica's is 9.9 eV against a measured 8.9 (Afanas'ev and Stesmans, 2000)."], "this_stack": {"electron_barrier_ev": 1.285, "hole_barrier_ev": 3.173, "r2scan_gap_at_one_k_point_ev": 0.884}, "mean_of_all_stacks": {"electron_barrier_ev": 0.815, "hole_barrier_ev": 3.643, "percent_with_a_gap": 90.0}, "partly_crystallised": false, "strongest_bragg_peak_of_the_cations": 0.164, "mean_atom_of_the_channel_faces": {"bonds_to_insulator_anions": 2.062, "bonds_to_insulator_cations": 0.0, "bonds_along_the_face": 0.0, "share_with_under_four_bonds": 0.0}, "largest_force_left_ev_angstrom": 0.098, "quench_ps": 14.4, "structure_from_learned_potential": {"lattice_angstrom": [[11.361, 0.0, 0.0], [0.0, 11.361, 0.0], [0.0, 0.0, 32.105]], "sites_fractional": [["Ge", 0.0218, 0.0205, 0.4351], ["Ge", 0.2435, 0.2451, 0.4466], ["Ge", 0.0162, 0.5318, 0.4398], ["Ge", 0.2245, 0.7413, 0.4445], ["Ge", 0.5225, 0.0172, 0.4514], ["Ge", 0.7206, 0.2386, 0.4402], ["Ge", 0.4766, 0.4754, 0.4403], ["Ge", 0.7422, 0.7186, 0.4409], ["Ge", 0.1235, 0.3754, 0.4008], ["Ge", 0.3764, 0.1196, 0.4035], ["Ge", 0.1295, 0.8762, 0.3953], ["Ge", 0.3713, 0.6308, 0.4018], ["Ge", 0.6139, 0.3712, 0.3943], ["Ge", 0.8736, 0.1341, 0.3983], ["Ge", 0.6259, 0.8749, 0.4042], ["Ge", 0.8808, 0.6298, 0.3932], ["Ge", 0.9996, 0.2553, 0.3546], ["Ge", 0.256, 0.0017, 0.3547], ["Ge", 0.0038, 0.7553, 0.3518], ["Ge", 0.2511, 0.5009, 0.3562], ["Ge", 0.4925, 0.2421, 0.3537], ["Ge", 0.7501, 0.999, 0.3567], ["Ge", 0.5009, 0.7519, 0.3571], ["Ge", 0.7494, 0.4979, 0.3537], ["Ge", 0.125, 0.125, 0.3096], ["Ge", 0.375, 0.375, 0.3096], ["Ge", 0.125, 0.625, 0.3096], ["Ge", 0.375, 0.875, 0.3096], ["Ge", 0.625, 0.125, 0.3096], ["Ge", 0.875, 0.375, 0.3096], ["Ge", 0.625, 0.625, 0.3096], ["Ge", 0.875, 0.875, 0.3096], ["Ge", 0.0, 0.0, 0.2654], ["Ge", 0.25, 0.25, 0.2654], ["Ge", 0.0, 0.5, 0.2654], ["Ge", 0.25, 0.75, 0.2654], ["Ge", 0.5, 0.0, 0.2654], ["Ge", 0.75, 0.25, 0.2654], ["Ge", 0.5, 0.5, 0.2654], ["Ge", 0.75, 0.75, 0.2654], ["Ge", 0.125, 0.375, 0.2212], ["Ge", 0.375, 0.125, 0.2212], ["Ge", 0.125, 0.875, 0.2212], ["Ge", 0.375, 0.625, 0.2212], ["Ge", 0.625, 0.375, 0.2212], ["Ge", 0.875, 0.125, 0.2212], ["Ge", 0.625, 0.875, 0.2212], ["Ge", 0.875, 0.625, 0.2212], ["Ge", 0.0, 0.25, 0.1769], ["Ge", 0.25, 0.0, 0.1769], ["Ge", 0.0, 0.75, 0.1769], ["Ge", 0.25, 0.5, 0.1769], ["Ge", 0.5, 0.25, 0.1769], ["Ge", 0.75, 0.0, 0.1769], ["Ge", 0.5, 0.75, 0.1769], ["Ge", 0.75, 0.5, 0.1769], ["Ge", 0.125, 0.125, 0.1327], ["Ge", 0.375, 0.375, 0.1327], ["Ge", 0.125, 0.625, 0.1327], ["Ge", 0.375, 0.875, 0.1327], ["Ge", 0.625, 0.125, 0.1327], ["Ge", 0.875, 0.375, 0.1327], ["Ge", 0.625, 0.625, 0.1327], ["Ge", 0.875, 0.875, 0.1327], ["Ge", 0.0041, 0.9985, 0.0864], ["Ge", 0.2513, 0.2469, 0.0866], ["Ge", 0.0078, 0.4934, 0.0877], ["Ge", 0.2547, 0.7543, 0.0886], ["Ge", 0.5024, 0.9968, 0.0873], ["Ge", 0.7494, 0.2522, 0.0902], ["Ge", 0.5034, 0.5011, 0.087], ["Ge", 0.7556, 0.7459, 0.0866], ["Ge", 0.1364, 0.3736, 0.0403], ["Ge", 0.375, 0.1211, 0.0422], ["Ge", 0.1384, 0.8793, 0.0415], ["Ge", 0.3885, 0.6392, 0.0448], ["Ge", 0.637, 0.3806, 0.044], ["Ge", 0.8764, 0.1327, 0.0469], ["Ge", 0.6309, 0.8714, 0.0429], ["Ge", 0.8892, 0.6226, 0.0437], ["Ge", 0.9796, 0.2696, 0.0008], ["Ge", 0.2792, 0.9833, 0.9913], ["Ge", 0.0452, 0.7206, 0.0021], ["Ge", 0.2575, 0.5222, 0.0036], ["Ge", 0.5258, 0.2318, 0.0053], ["Ge", 0.7433, 0.0182, 0.0037], ["Ge", 0.4954, 0.7731, 0.9936], ["Ge", 0.7818, 0.4854, 0.9988], ["O", 0.1509, 0.7195, 0.5666], ["O", 0.7403, 0.2237, 0.8007], ["O", 0.0312, 0.4983, 0.7129], ["Ga", 0.8388, 0.5022, 0.5973], ["O", 0.9419, 0.4943, 0.4874], ["Ga", 0.5046, 0.226, 0.6036], ["O", 0.0094, 0.1778, 0.9548], ["O", 0.7889, 0.6942, 0.494], ["O", 0.3814, 0.8732, 0.9782], ["Ga", 0.76, 0.2874, 0.8743], ["Ga", 0.083, 0.0726, 0.7472], ["O", 0.9244, 0.3345, 0.7534], ["O", 0.919, 0.6858, 0.7483], ["Ga", 0.1715, 0.0262, 0.5991], ["O", 0.4198, 0.7731, 0.5635], ["Ga", 0.4983, 0.6338, 0.5729], ["O", 0.8859, 0.3793, 0.9802], ["O", 0.4866, 0.9691, 0.5014], ["O", 0.1239, 0.116, 0.4617], ["O", 0.2714, 0.8176, 0.488], ["O", 0.9627, 0.4029, 0.5769], ["O", 0.1794, 0.7412, 0.7918], ["O", 0.8933, 0.8497, 0.5572], ["O", 0.4795, 0.3389, 0.8061], ["O", 0.5351, 0.5733, 0.7871], ["O", 0.2375, 0.3751, 0.8024], ["O", 0.094, 0.895, 0.6258], ["O", 0.4978, 0.268, 0.9515], ["Hf", 0.3128, 0.7866, 0.8283], ["Ga", 0.3674, 0.3653, 0.9353], ["Ga", 0.4899, 0.5987, 0.7334], ["O", 0.6289, 0.6378, 0.5411], ["O", 0.4303, 0.7372, 0.7079], ["Hf", 0.3546, 0.399, 0.5255], ["O", 0.5696, 0.093, 0.5788], ["Ga", 0.0204, 0.7179, 0.7931], ["Ga", 0.51, 0.3314, 0.6836], ["O", 0.3024, 0.9636, 0.5696], ["O", 0.3691, 0.148, 0.8548], ["O", 0.7798, 0.466, 0.6488], ["O", 0.6935, 0.7838, 0.7742], ["O", 0.1833, 0.4248, 0.6282], ["Ga", 0.6186, 0.9092, 0.8045], ["O", 0.2473, 0.251, 0.5034], ["O", 0.3118, 0.6689, 0.6435], ["Ga", 0.2605, 0.8149, 0.5447], ["O", 0.8832, 0.1832, 0.8643], ["O", 0.3817, 0.8493, 0.8833], ["O", 0.2444, 0.2877, 0.9596], ["O", 0.6769, 0.0945, 0.6498], ["O", 0.8389, 0.6587, 0.5869], ["O", 0.7931, 0.4387, 0.8779], ["Ga", 0.5161, 0.1876, 0.8285], ["O", 0.6627, 0.3105, 0.7115], ["Hf", 0.6941, 0.5171, 0.5021], ["Ga", 0.3549, 0.3114, 0.7698], ["O", 0.724, 0.5543, 0.9559], ["Ga", 0.0425, 0.4294, 0.5251], ["Ga", 0.4038, 0.0066, 0.7659], ["O", 0.6261, 0.1311, 0.4624], ["O", 0.8194, 0.9856, 0.9559], ["O", 0.4577, 0.0309, 0.7111], ["O", 0.5113, 0.4951, 0.6888], ["Ga", 0.3358, 0.0105, 0.8866], ["O", 0.7527, 0.4304, 0.554], ["O", 0.5678, 0.6504, 0.6254], ["O", 0.007, 0.0632, 0.7988], ["O", 0.3538, 0.3814, 0.4578], ["Ga", 0.8489, 0.1092, 0.8142], ["O", 0.3279, 0.1498, 0.7676], ["Ga", 0.5832, 0.986, 0.6779], ["Ga", 0.459, 0.7514, 0.6506], ["O", 0.5067, 0.8997, 0.6357], ["Hf", 0.7433, 0.0348, 0.5914], ["Hf", 0.3103, 0.142, 0.6977], ["O", 0.519, 0.4708, 0.4961], ["O", 0.4301, 0.2886, 0.5597], ["O", 0.0216, 0.7957, 0.9561], ["Ga", 0.7572, 0.3259, 0.7582], ["O", 0.6622, 0.8847, 0.5643], ["O", 0.0891, 0.01, 0.5422], ["Hf", 0.9593, 0.785, 0.6136], ["O", 0.6572, 0.5825, 0.4432], ["O", 0.5427, 0.0535, 0.7964], ["O", 0.4242, 0.8613, 0.79], ["Ga", 0.7743, 0.7663, 0.72], ["O", 0.509, 0.0202, 0.9102], ["Hf", 0.2093, 0.578, 0.6008], ["Ga", 0.138, 0.9187, 0.6833], ["O", 0.7543, 0.204, 0.9287], ["O", 0.1379, 0.7552, 0.7018], ["O", 0.0506, 0.6332, 0.6323], ["Ga", 0.5364, 0.8588, 0.9023], ["Ga", 0.2175, 0.5465, 0.7924], ["O", 0.8066, 0.7652, 0.9025], ["Ga", 0.2756, 0.6742, 0.7022], ["Ga", 0.9036, 0.8623, 0.9295], ["Ga", 0.1242, 0.1614, 0.5245], ["O", 0.62, 0.8276, 0.8548], ["O", 0.3584, 0.3901, 0.8789], ["O", 0.9615, 0.3041, 0.6547], ["O", 0.9988, 0.9728, 0.71], ["Ga", 0.2618, 0.281, 0.8517], ["O", 0.8458, 0.1591, 0.7016], ["O", 0.0002, 0.2686, 0.5147], ["O", 0.2112, 0.9378, 0.8477], ["O", 0.2468, 0.0383, 0.9382], ["O", 0.5673, 0.7581, 0.9453], ["O", 0.7988, 0.2146, 0.5979], ["O", 0.1241, 0.6293, 0.4608], ["Ga", 0.8012, 0.8137, 0.8463], ["O", 0.3676, 0.4974, 0.9665], ["O", 0.4197, 0.201, 0.6517], ["O", 0.2216, 0.9872, 0.7316], ["O", 0.9681, 0.823, 0.8316], ["O", 0.859, 0.9527, 0.6294], ["O", 0.1413, 0.2048, 0.8756], ["O", 0.1873, 0.466, 0.5412], ["Ga", 0.5973, 0.152, 0.9239], ["O", 0.3067, 0.5631, 0.7426], ["Ga", 0.0092, 0.648, 0.6901], ["Ga", 0.9368, 0.5014, 0.7627], ["O", 0.5643, 0.5499, 0.874], ["Ga", 0.8526, 0.0066, 0.685], ["O", 0.1327, 0.1888, 0.5855], ["O", 0.9395, 0.9333, 0.4698], ["O", 0.1329, 0.2112, 0.7194], ["Ga", 0.6898, 0.6206, 0.7908], ["O", 0.3721, 0.3145, 0.7145], ["O", 0.8863, 0.7489, 0.6724], ["Hf", 0.7684, 0.2633, 0.6594], ["O", 0.6652, 0.6488, 0.7096], ["O", 0.0519, 0.5535, 0.8004], ["O", 0.6057, 0.2312, 0.8721], ["O", 0.6184, 0.1083, 0.9868], ["O", 0.9702, 0.9819, 0.8952], ["O", 0.1455, 0.6141, 0.9824], ["O", 0.6012, 0.3253, 0.6337], ["Ga", 0.4553, 0.4892, 0.8395], ["Ga", 0.0748, 0.3189, 0.6139], ["O", 0.7832, 0.6518, 0.8358], ["O", 0.3757, 0.5344, 0.569], ["O", 0.7734, 0.4897, 0.7708], ["Ga", 0.7549, 0.7546, 0.5482], ["Ga", 0.8893, 0.1151, 0.918], ["Hf", 0.486, 0.9424, 0.5624], ["Ga", 0.9421, 0.9679, 0.5242], ["Hf", 0.7203, 0.5847, 0.8939], ["Ga", 0.0527, 0.9627, 0.8447], ["O", 0.7486, 0.3245, 0.4863], ["O", 0.7727, 0.9667, 0.8219], ["O", 0.8295, 0.0872, 0.5359], ["O", 0.7206, 0.9193, 0.7042], ["Ga", 0.0212, 0.3256, 0.7072], ["O", 0.2217, 0.0487, 0.6545], ["Hf", 0.8381, 0.2703, 0.5401], ["Ga", 0.6486, 0.5525, 0.6638], ["Ga", 0.1602, 0.1838, 0.9305], ["O", 0.33, 0.6022, 0.8316]]}, "structure_after_r2scan": {"lattice_angstrom": [[11.361, 0.0, 0.0], [0.0, 11.361, 0.0], [0.0, 0.0, 32.105]], "sites_fractional": [["Ge", 0.0102, 0.0164, 0.4348], ["Ge", 0.2319, 0.2414, 0.4458], ["Ge", 0.009, 0.5299, 0.4389], ["Ge", 0.2185, 0.7372, 0.4432], ["Ge", 0.5146, 0.0153, 0.4495], ["Ge", 0.7119, 0.2361, 0.439], ["Ge", 0.4646, 0.4699, 0.439], ["Ge", 0.7318, 0.7139, 0.4398], ["Ge", 0.1161, 0.3733, 0.4008], ["Ge", 0.3691, 0.119, 0.4037], ["Ge", 0.1232, 0.875, 0.3955], ["Ge", 0.3664, 0.6287, 0.4014], ["Ge", 0.6071, 0.3702, 0.3941], ["Ge", 0.8676, 0.1337, 0.398], ["Ge", 0.6198, 0.8728, 0.4039], ["Ge", 0.8747, 0.6295, 0.3931], ["Ge", 0.9963, 0.2522, 0.3537], ["Ge", 0.2521, 0.9992, 0.3542], ["Ge", 0.0009, 0.7528, 0.3513], ["Ge", 0.2472, 0.4977, 0.3557], ["Ge", 0.4886, 0.2388, 0.353], ["Ge", 0.7469, 0.9965, 0.3561], ["Ge", 0.4976, 0.7487, 0.3562], ["Ge", 0.7457, 0.4956, 0.3535], ["Ge", 0.125, 0.125, 0.3096], ["Ge", 0.375, 0.375, 0.3096], ["Ge", 0.125, 0.625, 0.3096], ["Ge", 0.375, 0.875, 0.3096], ["Ge", 0.625, 0.125, 0.3096], ["Ge", 0.875, 0.375, 0.3096], ["Ge", 0.625, 0.625, 0.3096], ["Ge", 0.875, 0.875, 0.3096], ["Ge", 0.0, 0.0, 0.2654], ["Ge", 0.25, 0.25, 0.2654], ["Ge", 0.0, 0.5, 0.2654], ["Ge", 0.25, 0.75, 0.2654], ["Ge", 0.5, 0.0, 0.2654], ["Ge", 0.75, 0.25, 0.2654], ["Ge", 0.5, 0.5, 0.2654], ["Ge", 0.75, 0.75, 0.2654], ["Ge", 0.125, 0.375, 0.2212], ["Ge", 0.375, 0.125, 0.2212], ["Ge", 0.125, 0.875, 0.2212], ["Ge", 0.375, 0.625, 0.2212], ["Ge", 0.625, 0.375, 0.2212], ["Ge", 0.875, 0.125, 0.2212], ["Ge", 0.625, 0.875, 0.2212], ["Ge", 0.875, 0.625, 0.2212], ["Ge", 0.0, 0.25, 0.1769], ["Ge", 0.25, 0.0, 0.1769], ["Ge", 0.0, 0.75, 0.1769], ["Ge", 0.25, 0.5, 0.1769], ["Ge", 0.5, 0.25, 0.1769], ["Ge", 0.75, 0.0, 0.1769], ["Ge", 0.5, 0.75, 0.1769], ["Ge", 0.75, 0.5, 0.1769], ["Ge", 0.125, 0.125, 0.1327], ["Ge", 0.375, 0.375, 0.1327], ["Ge", 0.125, 0.625, 0.1327], ["Ge", 0.375, 0.875, 0.1327], ["Ge", 0.625, 0.125, 0.1327], ["Ge", 0.875, 0.375, 0.1327], ["Ge", 0.625, 0.625, 0.1327], ["Ge", 0.875, 0.875, 0.1327], ["Ge", 0.0024, 0.9993, 0.087], ["Ge", 0.249, 0.2478, 0.0871], ["Ge", 0.006, 0.494, 0.0878], ["Ge", 0.2544, 0.7553, 0.0887], ["Ge", 0.5007, 0.9974, 0.0875], ["Ge", 0.7478, 0.2531, 0.0901], ["Ge", 0.5027, 0.5012, 0.0875], ["Ge", 0.7546, 0.7459, 0.0873], ["Ge", 0.133, 0.3729, 0.0401], ["Ge", 0.3709, 0.1206, 0.0425], ["Ge", 0.1335, 0.8781, 0.0418], ["Ge", 0.3854, 0.6367, 0.0449], ["Ge", 0.634, 0.3804, 0.0433], ["Ge", 0.8738, 0.132, 0.0467], ["Ge", 0.6283, 0.8703, 0.0433], ["Ge", 0.885, 0.6219, 0.0438], ["Ge", 0.9745, 0.27, 0.0009], ["Ge", 0.2749, 0.9814, 0.9926], ["Ge", 0.0398, 0.721, 0.0025], ["Ge", 0.2519, 0.5229, 0.0039], ["Ge", 0.5215, 0.2306, 0.0064], ["Ge", 0.738, 0.0187, 0.0045], ["Ge", 0.4905, 0.7726, 0.9949], ["Ge", 0.7783, 0.4851, 0.999], ["O", 0.1385, 0.7103, 0.5647], ["O", 0.7184, 0.2125, 0.7989], ["O", 0.0089, 0.4913, 0.7118], ["Ga", 0.8203, 0.4976, 0.5969], ["O", 0.9323, 0.4922, 0.486], ["Ga", 0.4813, 0.2202, 0.6035], ["O", 0.0021, 0.1763, 0.9547], ["O", 0.7723, 0.6915, 0.4936], ["O", 0.3764, 0.8716, 0.9795], ["Ga", 0.7516, 0.2882, 0.879], ["Ga", 0.0611, 0.0659, 0.7462], ["O", 0.9065, 0.328, 0.7535], ["O", 0.9021, 0.6776, 0.7488], ["Ga", 0.1518, 0.0195, 0.5977], ["O", 0.4049, 0.7683, 0.564], ["Ga", 0.482, 0.6281, 0.5727], ["O", 0.8837, 0.3807, 0.9799], ["O", 0.4741, 0.9669, 0.4992], ["O", 0.113, 0.112, 0.4614], ["O", 0.2659, 0.8098, 0.4875], ["O", 0.944, 0.3975, 0.5761], ["O", 0.1651, 0.7432, 0.7922], ["O", 0.875, 0.8447, 0.5568], ["O", 0.4691, 0.3305, 0.8059], ["O", 0.5189, 0.5677, 0.7875], ["O", 0.228, 0.3672, 0.8037], ["O", 0.0718, 0.8886, 0.6247], ["O", 0.4921, 0.2665, 0.9525], ["Hf", 0.2983, 0.7816, 0.8289], ["Ga", 0.3612, 0.3625, 0.9359], ["Ga", 0.4715, 0.5934, 0.7337], ["O", 0.6121, 0.6332, 0.5407], ["O", 0.4116, 0.7314, 0.7078], ["Hf", 0.3385, 0.396, 0.5247], ["O", 0.5478, 0.0873, 0.579], ["Ga", 0.0082, 0.7132, 0.7918], ["Ga", 0.4885, 0.3255, 0.6837], ["O", 0.2845, 0.9578, 0.5684], ["O", 0.3651, 0.1422, 0.8546], ["O", 0.7582, 0.46, 0.6481], ["O", 0.6781, 0.7781, 0.7744], ["O", 0.1623, 0.4209, 0.6285], ["Ga", 0.6058, 0.9025, 0.8052], ["O", 0.2321, 0.249, 0.5027], ["O", 0.2913, 0.6639, 0.6438], ["Ga", 0.2466, 0.807, 0.5437], ["O", 0.8689, 0.1812, 0.8644], ["O", 0.3712, 0.847, 0.8831], ["O", 0.239, 0.2831, 0.96], ["O", 0.6565, 0.0891, 0.6501], ["O", 0.8167, 0.6547, 0.5875], ["O", 0.785, 0.4387, 0.8802], ["Ga", 0.5168, 0.1837, 0.8283], ["O", 0.6432, 0.3066, 0.7112], ["Hf", 0.6793, 0.5146, 0.501], ["Ga", 0.3426, 0.2988, 0.7709], ["O", 0.7171, 0.5543, 0.9566], ["Ga", 0.0265, 0.4224, 0.5244], ["Ga", 0.3928, 0.002, 0.7669], ["O", 0.6207, 0.1262, 0.4611], ["O", 0.81, 0.9832, 0.956], ["O", 0.438, 0.0247, 0.7114], ["O", 0.4905, 0.489, 0.6892], ["Ga", 0.3244, 0.0068, 0.8862], ["O", 0.7353, 0.4272, 0.5534], ["O", 0.5478, 0.6444, 0.6257], ["O", 0.9893, 0.0583, 0.7987], ["O", 0.3401, 0.3796, 0.4571], ["Ga", 0.8318, 0.1058, 0.8147], ["O", 0.3081, 0.1392, 0.7679], ["Ga", 0.5622, 0.9797, 0.6775], ["Ga", 0.4378, 0.7463, 0.6501], ["O", 0.4869, 0.8938, 0.6357], ["Hf", 0.7214, 0.0312, 0.5911], ["Hf", 0.2882, 0.1339, 0.6975], ["O", 0.5052, 0.4694, 0.4949], ["O", 0.4147, 0.2851, 0.5585], ["O", 0.0109, 0.793, 0.9562], ["Ga", 0.7393, 0.3189, 0.7577], ["O", 0.6435, 0.881, 0.5636], ["O", 0.071, 0.0063, 0.5415], ["Hf", 0.9331, 0.7823, 0.6144], ["O", 0.6484, 0.5774, 0.4418], ["O", 0.5311, 0.0466, 0.7967], ["O", 0.4094, 0.8556, 0.7905], ["Ga", 0.7543, 0.7604, 0.7198], ["O", 0.5021, 0.0164, 0.9112], ["Hf", 0.1908, 0.5734, 0.6005], ["Ga", 0.1158, 0.9132, 0.6821], ["O", 0.7475, 0.2012, 0.9312], ["O", 0.1175, 0.7495, 0.7016], ["O", 0.0289, 0.6304, 0.6314], ["Ga", 0.525, 0.8553, 0.903], ["Ga", 0.2048, 0.536, 0.7931], ["O", 0.7965, 0.7621, 0.9024], ["Ga", 0.2566, 0.6703, 0.7028], ["Ga", 0.8936, 0.8597, 0.9295], ["Ga", 0.109, 0.1571, 0.5234], ["O", 0.6078, 0.8216, 0.8555], ["O", 0.3511, 0.3844, 0.8794], ["O", 0.9408, 0.2985, 0.6536], ["O", 0.9755, 0.9673, 0.7092], ["Ga", 0.2568, 0.2731, 0.8526], ["O", 0.8251, 0.1561, 0.7012], ["O", 0.9828, 0.2624, 0.5142], ["O", 0.1981, 0.9341, 0.8486], ["O", 0.2397, 0.0337, 0.9393], ["O", 0.5579, 0.7541, 0.9459], ["O", 0.7743, 0.2107, 0.5974], ["O", 0.1196, 0.6241, 0.4594], ["Ga", 0.7896, 0.8082, 0.8461], ["O", 0.3591, 0.4966, 0.9658], ["O", 0.3956, 0.1952, 0.6513], ["O", 0.1977, 0.9815, 0.7298], ["O", 0.9549, 0.8179, 0.8308], ["O", 0.8357, 0.9473, 0.6295], ["O", 0.1362, 0.1962, 0.8764], ["O", 0.1705, 0.4587, 0.5414], ["Ga", 0.5889, 0.1477, 0.9253], ["O", 0.2892, 0.5583, 0.7428], ["Ga", 0.99, 0.6417, 0.6894], ["Ga", 0.9201, 0.496, 0.7627], ["O", 0.5537, 0.5436, 0.8743], ["Ga", 0.8291, 0.0031, 0.685], ["O", 0.1153, 0.1845, 0.5846], ["O", 0.9256, 0.9305, 0.4693], ["O", 0.1121, 0.2047, 0.7186], ["Ga", 0.6744, 0.6142, 0.7909], ["O", 0.3541, 0.3048, 0.7155], ["O", 0.8642, 0.7422, 0.6732], ["Hf", 0.7469, 0.2599, 0.6586], ["O", 0.6459, 0.6413, 0.7101], ["O", 0.0404, 0.5483, 0.799], ["O", 0.5993, 0.2276, 0.8737], ["O", 0.6105, 0.105, 0.9877], ["O", 0.9594, 0.9785, 0.8948], ["O", 0.1393, 0.6142, 0.9829], ["O", 0.5783, 0.3193, 0.6338], ["Ga", 0.443, 0.4851, 0.8398], ["Ga", 0.0564, 0.3133, 0.6133], ["O", 0.7692, 0.6466, 0.8356], ["O", 0.3587, 0.5296, 0.5689], ["O", 0.7567, 0.4821, 0.7717], ["Ga", 0.7358, 0.7506, 0.5476], ["Ga", 0.8821, 0.1122, 0.9183], ["Hf", 0.4672, 0.9383, 0.5598], ["Ga", 0.9238, 0.9636, 0.5238], ["Hf", 0.7086, 0.5841, 0.8945], ["Ga", 0.0398, 0.9573, 0.8438], ["O", 0.7366, 0.3218, 0.4856], ["O", 0.7587, 0.9619, 0.8229], ["O", 0.8122, 0.0825, 0.5364], ["O", 0.6992, 0.9131, 0.7041], ["Ga", 1.0, 0.3189, 0.7064], ["O", 0.2015, 0.0418, 0.6532], ["Hf", 0.8208, 0.2664, 0.5399], ["Ga", 0.6274, 0.5464, 0.6639], ["Ga", 0.1539, 0.1788, 0.9315], ["O", 0.3151, 0.5963, 0.8319]]}, "definitions": "The barrier for holes is the channel's valence edge less the insulator's, and that for electrons is the insulator's conduction edge less the channel's. By our own rule, the glass's valence edge passes over one filled level for every 20 anions, which in oxides usually puts it 0.2 to 0.7 eV under the highest, and with nitrogen can put it further. Its conduction edge passes over up to as many empty levels that are spread over fewer than ten atoms.", "run_times": ["r²SCAN and HSE06 on the channel's crystal in our DFT code (8 atoms): 44 s on 16 vCPUs (Intel Xeon).", "melt, quench and vibrations of the glass with PET-MAD, 6 runs (117 atoms): 2,492 to 3,789 s each on 4 vCPUs (AMD EPYC).", "r²SCAN relaxation of the glass in our DFT code, 6 runs (117 atoms): 137 to 521 s each on 16 vCPUs (AMD EPYC, Intel Xeon).", "levels of the glass in our DFT code, once with HSE06 and twice with dielectric-dependent PBE0, 6 runs (117 atoms): 489 to 868 s each on 16 vCPUs (AMD EPYC).", "melt and quench of the insulator on the channel with PET-MAD, 10 runs (247 atoms): 598 to 1,613 s each on 16 vCPUs (AMD EPYC, Intel Xeon).", "r²SCAN relaxation of the stack in our DFT code, 10 runs (247 atoms): 286 to 769 s each on 16 vCPUs (Intel Xeon)."]}